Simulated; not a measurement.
{"formula": "TiPdGe", "space_group": "Pnma", "property": "Bader charges", "method": {"name": "r²SCAN, with Bader's analysis of the density", "program": "our DFT code", "known_error": "In our tests on over 100 crystals, our DFT code's and VASP's mean charges of an element differed by 0.01 e in the median, and by about 0.3 e at most, in perchlorates, where our DFT code's match a calculation with all the electrons."}, "notes": ["A Bader charge is not an oxidation state: in a salt it's usually smaller, and in an alloy it also counts how the atoms share the space.", "Our own script averages the atoms' charges, and gives any maximum of the density on a bond between two like atoms of a non-metal or metalloid to those atoms.", "Electrons between the atoms, as in an electride, count as an atom's unless the density has a maximum there."], "caution": "The crystal's structure or ground state is in some doubt; see the notes after the results.", "structure": {"cell": {"a": 6.395, "b": 3.844, "c": 7.551}, "sites": [["Ti", "4c", 0.0346, 0.25, 0.1832], ["Pd", "4c", 0.1431, 0.25, 0.5616], ["Ge", "4c", 0.2429, 0.25, 0.876]], "relaxed_in": "r²SCAN", "starting_structure": "a calculated one from the Materials Project"}, "values": {"mean_charges_e": {"Ti": 1.43, "Pd": -0.78, "Ge": -0.65}, "mean_basin_volumes_Å3": {"Ti": 10.8, "Pd": 18.0, "Ge": 17.5}}, "ground_state": {"method": "r²SCAN", "program": "our DFT code", "energy_above_hull_meV_per_atom": 0, "magnetic_order": "none"}, "notes_on_the_results": {"notes": ["The remaining notes are on the crystal's structure and ground state.", "The ground state's bands, in r²SCAN, touch or overlap only slightly, and that functional can close a real gap."]}, "run_times": {"this_property": ["Our DFT code, r²SCAN single point with Bader charges (12 atoms, 480 k-points): 45 s on 4 vCPUs (AMD EPYC)."]}}